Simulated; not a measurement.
{"formula": "TiGeSe3", "space_group": "Pnma", "property": "refractive index and optical absorption", "method": {"name": "r²SCAN+rVV10 by independent particles, moved to HSE06's gap, without excitons, local fields, phonons or spin–orbit coupling", "program": "dft", "known_error": "In our tests on 54 crystals with direct gaps over 1.2 eV, it missed the refractive index measured below the gap by 3% on average, while Abbe numbers were about a quarter too high, and absorption near the edge was often only half the measured."}, "notes": ["Coordinates of k are in the reciprocal axes of the conventional cell."], "caution": "Some of these results are doubtful; see the notes after them.", "structure": {"cell": {"a": 9.39, "b": 3.619, "c": 13.958}, "sites": [["Ti", "4c", 0.1517, 0.25, 0.047], ["Ge", "4c", 0.0739, 0.25, 0.6571], ["Se", "4c", 0.0171, 0.25, 0.8898], ["Se", "4c", 0.1764, 0.25, 0.4872], ["Se", "4c", 0.2615, 0.25, 0.2154]], "relaxed_in": "r²SCAN+rVV10", "starting_structure": "a calculated one from the Alexandria database"}, "values": {"refractive_index_at_long_wavelengths": 3.74, "electronic_permittivity": 14.0, "refractive_index_at_589_nm": 3.56, "refractive_index_at_589_nm_by_polarisation": {"along a": 3.88, "along b": 3.26, "along c": 3.54}, "birefringence_at_long_wavelengths": 0.736, "birefringence_at_589_nm": 0.616, "abbe_number": null, "onset_of_direct_absorption_at_1_per_μm_eV": 0.67, "onset_above_band_gap_eV": 0.08, "onset_of_direct_absorption_at_10_per_μm_eV": 1.2, "direct_absorption_at_589_nm_per_μm": 46, "efficiency_of_an_ideal_solar_cell_0.5_μm_thick_by_direct_absorption_percent": 17.8}, "ground_state": {"method": "r²SCAN+rVV10", "program": "dft", "energy_above_hull_meV_per_atom": 10, "magnetic_order": "none"}, "notes_on_the_results": {"notes": ["Every transition is moved up by 0.38 eV, which makes the least direct gap 0.63 eV, as in HSE06. The band gap in HSE06 is 0.59 eV, and without phonons nothing is absorbed between the two.", "The transition across r²SCAN+rVV10's least direct gap, at a point near k = (0.3, 0, 0.22), is weak: its Kane energy 2|p|²/m is 0.02 eV, as a mean over polarisations (0.02 along a, 0.00 along b and 0.03 along c). The first transition at that point whose mean Kane energy is 1 eV or more lies 0.56 eV higher.", "Some polarisation reaches 1 per μm at 0.65 eV, and at 0.89 eV all of them do, a spread of 0.24 eV. By axis, it is first reached at 0.65 eV along a, 0.89 eV along b and 0.67 eV along c.", "Up to 8 eV, the mean ε₂, smoothed by 0.1 eV, has peaks of 9.6 at 1.3 eV, 14 at 2.1 eV and 12 at 5.6 eV.", "Light of 589 nm lies above the direct gap, so the index there is the real part of a complex one, which we haven't tested and which can change fast with the wavelength. The mean index doesn't rise from 656 nm to 486, where it is 4.05 and 2.76, so it has no Abbe number.", "Sunlight (AM1.5G) offers 62.6 mA/cm² above the band gap of 0.59 eV, of which a film 500 nm thick on a mirror, with no reflection at its front, absorbs 59.7. With only the radiative loss of a perfect absorber with that gap, a film's efficiency would be 17.8%. That is as uncertain as the absorption near the edge.", "The shift exceeds the gap that it corrects, so the strength of the absorption near the edge is uncertain. Local fields would lower the index and the absorption most for light polarised perpendicular to its chains.", "The onsets share the error of HSE06's gap. In our tests on 27 semiconductors to which it gave under 1 eV, HSE06 missed the measured gap by 0.2 eV on average.", "The remaining notes are on the crystal's structure and ground state.", "In r²SCAN+rVV10, a gap as narrow as this crystal's is often half the real one, or less."]}, "run_times": {"this_property": ["HSE06 single point with band energies, 3 runs (20 atoms, 32 k-points): from 36 s (bands at 7 k-points) to 42 s (bands at 11 k-points) on 32 vCPUs, summing to 2.0 min.", "HSE06 single point (20 atoms, 32 k-points): 28 s on 32 vCPUs (AMD EPYC).", "r²SCAN+rVV10 single point with independent-particle optics (20 atoms, 72 k-points, 256 bands, k·p interpolation between the k-points): 54 s on 16 vCPUs (AMD EPYC).", "r²SCAN+rVV10 single point with independent-particle optics (20 atoms, 72 k-points, 1 k-point for the optics, 45 empty bands): 29 s on 16 vCPUs (AMD EPYC).", "Together these used 1.7 vCPU-hours."]}}